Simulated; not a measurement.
{"formula": "YBiO3", "space_group": "R3c", "property": "point defect", "of": {"defect": "N on O's site"}, "method": {"name": "HSE06 supercell at one k-point, with the atoms held where r²SCAN left them after a search in PBEsol, and corrected for its size", "program": "VASP 6.6.1, with our DFT code for the band gap and the permittivities, and pydefect 0.10.1 for the correction"}, "notes": ["Charges from +3 to −1 were calculated, in a supercell of 60 atoms whose images lie 10.5 Å apart. There, at one mean-value k-point, away from Γ, VASP relaxed 16 defect structures with PBEsol, and then, with r²SCAN, the best at each charge that the defect held. A relaxation stops, often at its first step in the second functional, once it is predicted to gain under 4 meV more in the first or 8 meV in the second, and that gain is counted. One that runs out of steps may have up to 50 meV left. The size correction (after Kumagai and Oba) uses a static permittivity of 21 to 26 by axis.", "In such a compound of Bi, HSE06's gap may be too wide as well as too narrow, and the levels' depths err with it.", "The remaining notes are on the crystal's structure and ground state.", "With spin–orbit coupling a gap in r²SCAN is usually too narrow, so it needn't be nearer the real one than the gap without."], "caution": "Some of these results are doubtful; see the notes after them.", "structure": {"cell": {"a": 6.055, "c": 15.025}, "sites": [["Y", "6a", 0, 0, 0], ["Bi", "6a", 0, 0, 0.2119], ["O", "18b", 0.0464, 0.2907, 0.1118]], "relaxed_in": "r²SCAN", "starting_structure": "a calculated one from the Materials Project"}, "values": {"host_band_gap_eV": 4.3, "stable_charges": [3, -1], "further_charges_may_be_stable": true, "transition_levels": [{"charges": "+3/-1", "above_valence_band_eV": 1.17, "below_conduction_band_eV": 3.13}]}, "ground_state": {"method": "r²SCAN", "program": "our DFT code", "energy_above_hull_meV_per_atom": 65, "magnetic_order": "none"}, "notes_on_the_results": {"notes": ["VASP then ran HSE06 on six of the defect's structures and on the perfect cell, with the atoms held. Those are the states that were stable in r²SCAN or might become so, and the hybrid hasn't tested any other charge. The valence-band top is the perfect cell's highest level, moved by r²SCAN's step from its k-point to the true top, and the gap of 4.3 eV is HSE06's by our DFT code. These values leave out spin–orbit coupling, which narrows the ground state's gap by 0.46 eV.", "As the Fermi level rises through the gap, the defect's charge goes from +3 to −1. (+3/−1) lies 1.17 eV above the valence-band top and 3.13 eV below the conduction-band bottom. It takes more than one electron at once, but there the charge +2 lies 0.02 eV higher, +1 lies 0.09 eV higher and 0 lies 0.01 eV higher, so near that a negative U isn't shown.", "Counting from the valence-band top, the study from r²SCAN's energies, in the same gap, has (+3/+1) at 1.09 eV; (+1/0) at 1.27 eV; (0/−1) at 1.30 eV.", "At a charge of −1, it has 2 Bi at 2.21 Å and 2 Y at 2.30 to 2.42 Å, where O had 2 Y at 2.22 to 2.35 Å and 2 Bi at 2.22 to 2.64 Å. At a charge of +3, with two unpaired electrons and 82% of the atoms' spin on one N and one O, it has 1 O at 1.27 Å and 1 Bi at 2.69 Å, where O had 2 Y at 2.22 to 2.35 Å and 2 Bi at 2.22 to 2.64 Å (of which 2 Y are now 2.59 to 3.31 Å away and 1 Bi is now 2.48 Å away), and lies 1.0 Å off the site, and one O atom has moved 0.9 Å towards the defect's site.", "No charge more positive than +3 was calculated, though it may reach one, so a level may be missing. Each charge's spin was chosen at a k-point that splits degenerate levels, and in PBEsol unless another came close there, so a higher one may be the true one. Only the nearest neighbours are listed, so longer bonds may be left out.", "The remaining notes are on the crystal's structure and ground state.", "Another structure of this formula, one built by analogy in space group C2/c, lies 14 meV per atom below the crystal.", "Without spin–orbit coupling, a wide gap in r²SCAN of an oxide of Bi is typically within about 10% of the measured edge of absorption."], "on_the_method": {"known_error": "Only two deep acceptors' levels were checked, which were 0.06 and 0.13 eV deeper than measured."}}, "run_times": {"this_property": ["Our DFT code, r²SCAN single point (10 atoms, 4×4×4 k-mesh): 9 s on 4 vCPUs (Intel Xeon Platinum 8488C).", "Our DFT code, HSE06 single point with band energies (10 atoms, 3×3×3 k-mesh, bands at 4 k-points): 24 s on 16 vCPUs (AMD EPYC).", "Our DFT code, r²SCAN single point with band energies (10 atoms, 5×5×5 k-mesh, bands at 4 k-points): 8 s on 4 vCPUs (AMD EPYC).", "Our DFT code, r²SCAN DFPT Γ-point phonons, permittivity and Born charges with their ground state (10 atoms, 4×4×4 k-mesh, further k-points of its own for the field's response): 20 s on 16 vCPUs (AMD EPYC).", "pydefect, finite-size charge corrections, 27 runs: 2 to 4 s each on 4 vCPUs (AMD EPYC), summing to 75 s.", "Its runs, timed or not, include those on the perfect crystal, and the semilocal search for the defect's structures."]}}